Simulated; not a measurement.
{"formula": "Ag3HfF7", "space_group": "Cm", "property": "doping limits", "method": {"name": "r²SCAN supercells of the charged native defects, at one k-point, corrected for their size, and set against HSE06's band edges", "program": "VASP 6.6.1, with our DFT code for the band edges and the permittivity, and pydefect 0.10.1 for the correction", "known_error": "Where two crystals' limits differed by 0.75 eV or more, the one with the lower value had reached the higher measured carrier density in 26 of 26 p-type pairs, mostly against three oxides, and 36 of 47 n-type ones, and in wide gaps the limits can be too hopeful by 0.7 eV or more."}, "notes": ["The limits are from vacancies of Ag, Hf and F; the vacancy of a whole HfF₇ ion; interstitial Ag, Hf and F; the antisites F on Ag, F on Hf, Ag on F, Hf on F, Hf on Ag and Ag on Hf. Of the sites of F, only three were calculated. Net charges are in brackets, with any spin. With its electrons paired, each is taken at its usual charges, or, if it has none, at growing charges of both signs, up to one that is too great for it, and beyond 4 only as far as its ions' full charges lead. Unpaired electrons are tried where one of those states has a level for them. A listed state needn't be the defect's stable one anywhere in the gap, and at a high charge may include carriers that the host traps beside it. No molecular ion was calculated as an interstitial. The supercell has 55 atoms, and its images lie 9.6 Å apart. There, at one mean-value k-point, away from Γ, VASP relaxed 94 defect structures with PBEsol, and then, with r²SCAN, each defect's best at each charge that it held. A relaxation stops, often at its first step in the second functional, once it is predicted to gain under 4 meV more in the first or 8 meV in the second, and that gain is counted. One that runs out of steps may have up to 50 meV left. The size correction (after Kumagai and Oba) uses a static permittivity of 7 to 35 by axis.", "A limit is the Fermi level at which the first of these native defects costs nothing, and says nothing of whether a dopant dissolves or is shallow. The growth may be as rich in F as the element is at 0 K, and isn't limited by the hot gas.", "The remaining notes are on the crystal's structure and ground state.", "r²SCAN puts Cu's and Ag's filled d levels too high, so such a compound's gap is typically 1 to 2 eV too narrow, and can close."], "structure": {"cell": {"a": 7.723, "b": 7.587, "c": 6.26, "beta": 119.99}, "sites": [["Ag", "2a", 0, 0, 0], ["Ag", "4b", 0.0086, 0.2142, 0.6043], ["Hf", "2a", 0.5547, 0, 0.1056], ["F", "2a", 0.3402, 0, 0.2049], ["F", "2a", 0.6288, 0, 0.8291], ["F", "2a", 0.8664, 0, 0.2779], ["F", "4b", 0.1432, 0.2883, 0.3343], ["F", "4b", 0.364, 0.1878, 0.8619]], "relaxed_in": "r²SCAN", "starting_structure": "a calculated one from the Alexandria database"}, "values": {"host_band_gap_eV": 3.49, "p_type_limit_above_valence_band_eV": null, "n_type_limit_below_conduction_band_eV": null, "growth_for_these_limits": "the best for each doping"}, "ground_state": {"method": "r²SCAN", "program": "our DFT code", "energy_above_hull_meV_per_atom": 14, "magnetic_order": "none"}, "notes_on_the_results": {"notes": ["Aligned by the mean electrostatic potential, HSE06's valence-band top lies 1.05 eV below r²SCAN's, and its conduction-band bottom 0.47 eV above r²SCAN's, whose gap is 1.97 eV with the supercell's settings. These values leave out spin–orbit coupling, which narrows the ground state's gap by 0.09 eV. HSE06 can make a gap this wide too narrow, and both limits too hopeful. In our tests the limits were up to 0.7 eV too hopeful in main-group oxides and nitrides, and the gaps fell shortest in salts, while those of titanates and a tantalate were about right. The chemical potentials are bounded by the crystal's competing phases, calculated in our DFT code with r²SCAN at 0 K. Any lower form of its own formula is ignored. These energies put the crystal 14 meV per atom above its competing phases of other formulas, which is within the functional's error, so it is taken as level with them, which narrows the chemical potentials' range or fixes them.", "p-type limit: not settled, since the whole cell rearranged around interstitial F (+) and F on Hf (3+), which might pin first. The structures that did settle put it at 1.07 eV or more, counted from the valence-band top into the gap. With the Fermi level at that value, interstitial Ag (+) costs nothing. This is with chemical potentials, counted from the elements at 0 K, of −0.59 eV for Ag, −13.76 eV for Hf and −1.73 eV for F, in equilibrium with solid AgF from our own calculations, solid Ag₂HfF₆ (structure by analogy) and solid Ag₃F₄ (structure by analogy). The limit depends on how stable solid AgF and solid Ag₃F₄ really are, for which only a predicted structure was used.", "In that growth, with the Fermi level at the valence-band top, the formation energies, in the order in which the donors would pin it, are −1.07 eV for interstitial Ag (+), −1.60 eV for the F vacancy (2+, spin 1/2), −1.52 eV for Ag on F (2+), −0.75 eV for the F vacancy (+) and 0.90 eV for Ag on F (+, spin 1/2). For the HfF₇ vacancy (3+), interstitial Hf (4+), F on Hf (+), Hf on F (+), Hf on F (3+), Hf on F (5+) and Hf on Ag (3+) there is only a rough estimate from PBEsol, by which each would pin the Fermi level later. Interstitial Ag (+) has 7 F at 2.29 to 2.69 Å.", "n-type limit: not settled, since the whole cell rearranged around F on Ag (2−), which might pin first. The structures that did settle put it at 1.31 eV or more, counted from the conduction-band bottom into the gap. With the Fermi level at that value, interstitial F (−) costs nothing. This is with chemical potentials, counted from the elements at 0 K, of −0.31 eV for Ag, −12.64 eV for Hf and −2.01 eV for F, in equilibrium with solid AgF from our own calculations, solid Ag₂HfF₆ (structure by analogy) and solid Ag₅F₄ from our own calculations. The limit depends on how stable solid AgF and solid Ag₅F₄ really are, for which only a predicted structure was used.", "In that growth, with the Fermi level at the conduction-band bottom, the formation energies, in the order in which the acceptors would pin it, are −1.31 eV for interstitial F (−), −1.19 eV for the Ag vacancy (−) and 1.55 eV for the F vacancy (−). For the Hf vacancy (4−), F on Ag (4−), F on Hf (−), F on Hf (3−), F on Hf (5−), Ag on F (2−), Ag on F (4−), Ag on Hf (3−), Hf on F (−) and Hf on F (3−) there is only a rough estimate from PBEsol, by which each would pin the Fermi level later. Interstitial F (−) has 1 Hf at 2.17 Å, 3 Ag at 2.36 to 2.45 Å and 3 F at 2.45 to 2.48 Å, and 2 F atoms have moved 0.8 Å away from it.", "Interstitial F (+), F on Ag (2+), Ag on F (4+) and F on Ag (−) are left out, since each doesn't hold that charge here, and takes electrons from the valence band or from distant atoms. Whether a defect holds a charge was tested only in PBEsol or r²SCAN, so a state that is left out might be held with the Fermi level between r²SCAN's band edge and HSE06's."]}, "run_times": {"this_property": ["Our DFT code, r²SCAN single point (11 atoms, 60 k-points): 12 s on 4 vCPUs (AMD EPYC).", "Our DFT code, HSE06 single point with band energies (11 atoms, 60 k-points, bands at 3 k-points): 76 s on 16 vCPUs (AMD EPYC).", "Our DFT code, r²SCAN single point with band energies (11 atoms, 128 k-points, bands at 4 k-points): 19 s on 4 vCPUs (AMD EPYC).", "Our DFT code, r²SCAN DFPT Γ-point phonons, permittivity and Born charges with their ground state (11 atoms, 100 k-points, further k-points of its own for the field's response): 63 s on 16 vCPUs (AMD EPYC).", "pydefect, finite-size charge corrections, 103 runs: 2 to 3 s each on 4 vCPUs, summing to 3.9 min.", "Its runs, timed or not, include those on the perfect crystal, and any on an element, but not those behind its hull of competing phases."]}}